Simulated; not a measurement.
{"formula": "PbZrO3", "space_group": "Pnma", "property": "band gap under pressure", "method": {"name": "r²SCAN, from cells of slightly less and more volume with the shape and atoms relaxed, at 0 K", "program": "dft", "known_error": "In our tests of r²SCAN on nine mostly stiff crystals without moments, the gap's dE/d ln V was on average 1.0 eV from the measured one and its dE/dP 7 meV per GPa, though a soft crystal's error per GPa can be many times that."}, "notes": ["The slopes leave out spin–orbit coupling, which can change them.", "The remaining notes are on the crystal's structure and ground state.", "The gap in r²SCAN is typically 20 to 30% too narrow, by our tests.", "With spin–orbit coupling a gap in r²SCAN is usually too narrow, so it needn't be nearer the real one than the gap without."], "caution": "Some of these results are doubtful; see the notes after them.", "values": {"gap_slope_with_pressure_meV_per_GPa": null, "gap_slope_with_log_volume_eV": null, "least_direct_gap_slope_with_log_volume_eV": -1.43, "hydrostatic_bulk_modulus_GPa": 163}, "measured": ["Measured on PbZrO3 (orthorhombic (I), Pbam): bulk modulus 154 GPa (K0' fixed at 4, Birch-Murnaghan fit, X-ray diffraction).", "Measured on PbZrO3 (Pbam): bulk modulus 102 GPa."], "structure": {"cell": {"a": 5.853, "b": 8.255, "c": 5.847}, "sites": [["Pb", "4c", 0.0132, 0.25, 0.4924], ["Zr", "4a", 0, 0, 0], ["O", "4c", 0.4916, 0.25, 0.5703], ["O", "8d", 0.2177, 0.5379, 0.7173]], "relaxed_in": "r²SCAN", "starting_structure": "a calculated one from the Materials Project"}, "ground_state": {"method": "r²SCAN", "program": "dft", "energy_above_hull_meV_per_atom": 46, "band_gap_eV": 3.11, "band_gap_with_spin_orbit_eV": 2.78, "magnetic_order": "none"}, "notes_on_the_results": {"notes": ["With 2% less and more volume (steps of 0.02 in ln V), and the shape and atoms relaxed, the pressure changes by +3.48 and −3.03 GPa, which is a bulk modulus of 163 GPa. Each 1% of volume changes a by 0.34%, b by 0.28% and c by 0.38%.", "The r²SCAN gap changes by +40 meV when squeezed and by −57 meV when stretched. Those make no single slope, as the top of the valence bands moves to another k-point when squeezed. The squeezed side alone gives a dE/d ln V of −2.00 eV and the stretched side −2.87, and neither counts as a result.", "The least direct gap changes by +25 meV when squeezed and by −32 meV when stretched, so its dE/d ln V is −1.43 eV and its dE/dP is 8.8 meV per GPa.", "The remaining notes are on the crystal's structure and ground state.", "Another structure of this formula, a measured one (COD 2003071) in space group Pbam, lies 12 meV per atom below the crystal."]}, "run_times": {"this_property": ["r²SCAN relaxation in a fixed cell, 8 runs (20 atoms, 150 k-points): from 10 s (1 step) to 35 s (6 steps) on 16 vCPUs (AMD EPYC), summing to 2.9 min.", "r²SCAN single point with band energies, 3 runs (20 atoms, 36 k-points, bands at 47 k-points): 8 to 10 s each on 16 vCPUs (AMD EPYC), summing to 27 s.", "Together these used 54 vCPU-minutes."]}}